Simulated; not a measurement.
{"formula": "Ca2Zn2Sb3", "space_group": "C2/m", "property": "refractive index and optical absorption", "method": {"name": "r²SCAN+rVV10 by independent particles, moved to HSE06's gap, without excitons, local fields, phonons or spin–orbit coupling", "program": "dft", "known_error": "In our tests on 54 crystals with direct gaps over 1.2 eV, it missed the refractive index measured below the gap by 3% on average, while Abbe numbers were about a quarter too high, and absorption near the edge was often only half the measured."}, "notes": ["Coordinates of k are in the reciprocal axes of the conventional cell.", "The remaining notes are on the crystal's structure and ground state.", "The ground state's two gaps alone don't show whether spin–orbit coupling has inverted the bands."], "caution": "Some of these results are doubtful; see the notes after them.", "structure": {"cell": {"a": 16.539, "b": 4.464, "c": 12.219, "beta": 126.15}, "sites": [["Ca", "4i", 0.0983, 0, 0.4435], ["Ca", "4i", 0.2382, 0, 0.8381], ["Zn", "4i", 0.0923, 0, 0.1608], ["Zn", "4i", 0.4581, 0, 0.1894], ["Sb", "4i", 0.1158, 0, 0.9627], ["Sb", "4i", 0.3396, 0, 0.6849], ["Sb", "4i", 0.4098, 0, 0.3672]], "relaxed_in": "r²SCAN+rVV10", "starting_structure": "a calculated one from the Alexandria database"}, "values": {"refractive_index_at_long_wavelengths": 3.81, "electronic_permittivity": 14.5, "refractive_index_at_589_nm": 4.15, "refractive_index_at_589_nm_by_polarisation": {"at 55° from c": 3.78, "along b": 4.16, "at 19° from a": 4.53}, "birefringence_at_long_wavelengths": 0.421, "birefringence_at_589_nm": 0.748, "abbe_number": null, "onset_of_direct_absorption_at_1_per_μm_eV": 0.89, "onset_above_band_gap_eV": 0.4, "onset_of_direct_absorption_at_10_per_μm_eV": 1.42, "direct_absorption_at_589_nm_per_μm": 18, "efficiency_of_an_ideal_solar_cell_0.5_μm_thick_by_direct_absorption_percent": 12.2}, "ground_state": {"method": "r²SCAN+rVV10", "program": "dft", "energy_above_hull_meV_per_atom": 8, "magnetic_order": "none"}, "notes_on_the_results": {"notes": ["Every transition is moved up by 0.27 eV, which makes the least direct gap 0.51 eV, as in HSE06. That is also its band gap, to within 0.02 eV.", "The transition across r²SCAN+rVV10's least direct gap, at a point near k = (0.46, 0, 0.08), is weak: its Kane energy 2|p|²/m is 0.15 eV, as a mean over polarisations. The first transition at that point whose mean Kane energy is 1 eV or more lies 0.88 eV higher.", "Direct absorption that is under 1 per μm, but can still matter in a thick piece, begins at the least direct gap of 0.51 eV.", "Some polarisation reaches 1 per μm at 0.54 eV, and at 1.10 eV all of them do, a spread of 0.56 eV. The first polarisation lies along b and the last at 14° from c, 90° apart. In between, the strongest absorption falls back to 0.62 per μm, at 0.70 eV.", "Up to 8 eV, the mean ε₂, smoothed by 0.1 eV, has a peak of 21 at 3.7 eV.", "Light of 589 nm lies above the direct gap, so the index there is the real part of a complex one, which we haven't tested and which can change fast with the wavelength. The mean index rises by 0.5788 from 656 to 486 nm, for an Abbe number of 5.5, which doesn't count, since the crystal absorbs at or near those wavelengths.", "Sunlight (AM1.5G) offers 66.8 mA/cm² above the band gap of 0.49 eV, of which a film 500 nm thick on a mirror, with no reflection at its front, absorbs 57.1. With only the radiative loss of a perfect absorber with that gap, a film's efficiency would be 12.2%. That is as uncertain as the absorption near the edge.", "The shift exceeds the gap that it corrects, so the strength of the absorption near the edge is uncertain. Local fields, which are strong in a molecule or a molecular ion, would lower the index most along its bonds, and can halve the birefringence. If p, d or f levels of Sb form a band edge, spin–orbit coupling mixes them, which can brighten a weak or forbidden transition, though not one that parity forbids, and can shrink the spread between polarisations.", "Spin–orbit coupling, which is left out, narrows the least direct gap by 0.09 eV, and may move the onsets by as much.", "The onsets share the error of HSE06's gap. In our tests on 27 semiconductors to which it gave under 1 eV, HSE06 missed the measured gap by 0.2 eV on average.", "The remaining notes are on the crystal's structure and ground state.", "In r²SCAN+rVV10, a gap as narrow as this crystal's is often half the real one, or less."]}, "run_times": {"this_property": ["HSE06 single point with band energies, 2 runs (14 atoms, 54 k-points): 25 s (bands at 6 k-points) and 36 s (bands at 9 k-points) on 32 vCPUs (AMD EPYC).", "r²SCAN+rVV10 single point with independent-particle optics (14 atoms, 108 k-points, 175 bands, k·p interpolation between the k-points): 42 s on 16 vCPUs (AMD EPYC).", "r²SCAN+rVV10 single point with independent-particle optics (14 atoms, 108 k-points, 1 k-point for the optics, 39 empty bands): 25 s on 16 vCPUs (AMD EPYC).", "Together these used 50 vCPU-minutes."]}}